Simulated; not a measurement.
{"material": "amorphous SiO₂/largely crystalline HfO₂ with an oxide layer of 75% Pa and 25% V", "family": "dipole layers between amorphous silica and largely crystalline hafnia", "design": {"dopant": "V", "codopant": "Pa", "share": 75}, "added_cations_1e14_per_cm2": {"Pa": 5.44, "V": 1.81}, "method": "Learned potentials made this structure. NEP89 quenched the two films, and PET-MAD relaxed them, and then, with every mass set to 25 u, melted the middle of the stack at 5000 K, held it at 3200 K for 4.5 ps, cooled it to 1400 K in 9 ps and then to 100 K, and relaxed it. r²SCAN in our DFT code at 500 eV (PAW, Γ point, dipole correction) then relaxed it for up to 12 steps, towards 0.12 eV/Å. Atoms tagged 0 stayed where the potentials put them, and those tagged 2 moved as one body. The undoped stacks' and crystalline oxides' values were calculated beforehand in our DFT code, with the same PAW files. A threshold shift is the vacuum step of a blank, which is the same stack with a layer of HfO₂, less this stack's.", "check_against_measurements": {"summary": "This method missed its check against measured shifts twice. At first, against the stack with no layer, only three of La, Al, Y, Mg and Sc had the right sign, where four were asked. The blank was brought in after that, and Ti, Ta, Sr and three lanthanides were tried, the last with Y standing in for them in the melt. Differences between layers were then 0.32 V off (root mean square), where 0.25 was allowed and predicting no change gives 0.44. Against the blank, ten of the 11 shifts were too negative, and two of the three measured as positive weren't reproduced. The most negative shift was about twice the largest reported for it, and for the four new elements with negative measured shifts, differences were no better than predicting none. So the check supports a large change's direction, and not its size. Most measured doses are unknown, and two values are inferred from abstracts. The other elements, and the gap, thickness and energy, are unchecked.", "properties": {"threshold shift": {"bar": "missed, with differences between layers 0.32 V off, where 0.25 was allowed and predicting no change gives 0.44, and two of three measured positive shifts not reproduced", "least_change_taken_as_resolved": "0.75 V"}}}, "limits": "There is no silicon channel, gate metal or fixed charge, and the layer was put at the interface by hand. The potentials have no explicit long-range electrostatics. PET-MAD's energies favour large dipoles more than r²SCAN's do, so it probably exaggerates differences between layers. The slab's free faces can set its gap. The melt's height is fixed by an assumed volume for each oxide, which the added thickness mostly repeats.", "zero_of_the_shifts": "The blank only adds HfO₂ to HfO₂, which should shift nothing, yet its vacuum step lies 0.26 ± 0.05 V from that of the stack with no layer, for an unknown cause. So the zero of these shifts is unsure by about that much, and those from the blank were mostly more negative than the measured ones.", "cells": 127, "threshold_shift_V": {"mean": -0.267, "standard_error": 0.06}, "added_thickness_angstrom": {"mean": 3.335, "standard_error": 0.023}, "slab_gap_r2SCAN_plus_HSE06_opening_eV": {"mean": 3.664, "standard_error": 0.063}, "energy_per_cation_from_crystalline_oxide_eV": {"mean": 0.126, "standard_error": 0.032}, "single_cells_shifts_V": [1.28, -1.13, -0.25, -0.51, -0.84, 0.9, 0.2, -1.06, -1.19, 0.58, -0.59, -0.21, -0.2, -0.3, -0.17, 0.12, -1.32, -1.07, 0.53, 0.14, -0.54, -0.33, -0.93, 0.36, 0.48, -0.27, -0.63, -0.33, -1.0, 1.21, 0.3, -1.17, -1.23, -0.26, -0.26, -1.43, -0.69, -0.12, -0.27, -0.57, -0.62, 0.7, -0.67, -0.09, 0.04, 0.52, 0.32, 0.11, 0.04, -0.7, -1.08, 0.17, -0.13, 0.75, -0.37, -0.47, -1.29, -0.87, 0.25, 0.02, -0.42, -0.91, 0.1, -1.2, -0.47, 0.02, -0.18, 0.14, -0.51, -0.38, -2.63, 0.93, 2.04, -1.03, -0.31, -1.41, 0.15, 0.37, -1.34, 0.09, -0.79, -0.22, -0.57, -0.35, 0.29, -1.33, -0.75, 1.02, -0.57, -0.23, 0.02, -0.28, 0.33, 0.24, 0.58, 0.63, -0.68, -0.44, -0.48, -0.54, -0.66, -0.66, -0.05, 0.07, -0.2, -0.26, 0.21, 0.21, -1.2, 0.13, -1.17, -0.12, -0.59, 0.17, -1.09, -0.45, -0.78, -0.21, 0.47, -0.04, -0.84, 1.23, 0.05, -1.16, -0.03, 0.02, 0.3], "report": "Means over 127 cells, each ± its standard error. Learned potentials melted, quenched and relaxed them, and r²SCAN relaxed their middles further.\nLeft out: 1 because the gap was under 0.2 eV.\nThreshold shift from the blank: −0.27 ± 0.06 V. Single cells scatter by 0.68 V, with quartiles of −0.68, −0.26 and +0.14 V.\nThat is a dipole of −0.10 ± 0.02 D for each added cation, counted positive where the hafnia's side is positive.\nFrom the stack with no layer, the shift would be −0.00 ± 0.06 V. The check against measurements didn't settle which zero is better.\nFormal ionic charges on the same atoms, with no electronic screening, would give −1.38 ± 0.35 V from the blank.\nIn 4 of the cells, HSE06 at fixed atoms moves the shift by −0.04 ± 0.03 V. That isn't included.\nNo measured shift was compared for Pa.\nNo measured shift was compared for V.\nPa: effective coordination number 5.4, with Pa–O bonds of 2.18 Å. Of its oxygens, 26% also bind Si and 57% Hf. Its depths have a standard deviation of 2.2 Å.\nV: effective coordination number 3.9, with V–O bonds of 1.72 Å. Of its oxygens, 20% also bind Si and 45% Hf. Its depths have a standard deviation of 1.9 Å.\nAgainst the stack with no layer, Si–O–Si bridges change by −1.7 ± 0.2 a cell, and oxygens on just one Si by +3.5 ± 0.4. Against the blank, whose HfO₂ itself opens about two bridges, they change by +0.3 ± 0.2 and −0.6 ± 0.4.\nThickness added to the stack with no layer: +3.33 ± 0.02 Å. The melt was held 3.31 Å taller, by an assumed 45.6 Å³ for each added cation with its oxygen, so this thickness mostly repeats an input.\nGap of the whole slab: 3.66 ± 0.06 eV, against 5.09 in the blank. It is r²SCAN's mean of 2.34 eV, plus the 1.32 eV that HSE06 adds in 4 of the cells.\nIn r²SCAN the highest filled state lies 93% on O, with 45% in the two unmelted outer layers. In r²SCAN the lowest empty state lies 52% on V, 24% on Pa, 22% on O, with 0% in the two unmelted outer layers. A state's shares are as our DFT code divides it among the atoms, and another division would give other shares.\nEnergy to take in a cation from Pa₂O₅ (space group 15, relaxed in r²SCAN in VASP) and V₂O₅ (space group 59, relaxed in r²SCAN in VASP): +0.13 ± 0.03 eV. It includes what the fast quench leaves in the glass.\nr²SCAN's root mean square force on the melted atoms was 0.33 eV/Å before it relaxed them. The largest force left in a cell has a median of 0.11 eV/Å, and is at most 1.43.", "run_times": ["melt and quench of 2 cells with the learned potential PET-MAD, 64 runs (172 atoms): 1,989 to 6,439 s each on 4 vCPUs (AMD EPYC, Intel Xeon).", "r²SCAN relaxation in our DFT code, 128 runs (172 atoms): 423 to 2,079 s each on 16 vCPUs (AMD EPYC, Intel Xeon).", "HSE06 single point in our DFT code, 4 runs (172 atoms): 623 to 1,666 s each on 16 vCPUs (AMD EPYC, Intel Xeon)."]}